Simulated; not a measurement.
{"formula": "CaY2Te2Se2", "space_group": "P2/m", "property": "phonon spectrum", "method": {"name": "harmonic phonons by finite displacements in r²SCAN+rVV10", "program": "The DFT code for the forces and phonopy 4.13 for the interpolation, with our own scripts for the force constants and sums", "known_error": "In our tests of r²SCAN on insulators without moments, the highest optical frequency at Γ, without any longitudinal shift, was typically 1.3% from the measured one (91 crystals) and the entropy at 298 K 1.2% (62), with nine in ten within about 6 and 4%, but one soft polar mode was 30% too low."}, "notes": ["The force constants are from frozen waves at 8 distinct wavevectors, on a superlattice that is at least 8 Å across.", "The LO–TO splitting is from Born charges and ε∞ found by perturbation theory with r²SCAN.", "The optical frequencies at Γ are without the shift of the longitudinal modes.", "On a superlattice under 10 Å across the displacements may be off by 5% or more, since it has few of the long waves on which they rest.", "The sums over the modes are given whether or not the crystal survives to each temperature, and leave out anharmonicity and thermal expansion.", "An instability between the calculated wavevectors could be missed, as could a weak one to a uniform strain.", "The Debye temperature is that of a Debye spectrum with the same mean frequency, and can lie far from the usual one, which rests on the sound waves.", "The dispersion's lines are in the reciprocal axes of the conventional cell, and run from Γ up to the wave that doubles the primitive cell. A point with * is interpolated, which is least sure for the lowest branches, and can make a real mode imaginary. At ζ = 0 the longitudinal modes have their shift for that direction. On a superlattice under 10 Å across, a low mode with * can be off by half or more, as one was in our test of HfVGe.", "Wavevectors q are in the reciprocal axes of the conventional cell.", "The values leave out spin–orbit coupling.", "The remaining notes are on the crystal's structure and ground state.", "The gap in r²SCAN+rVV10 is typically 20 to 30% too narrow, by our tests.", "With spin–orbit coupling a gap in r²SCAN+rVV10 is usually too narrow, so it needn't be nearer the real one than the gap without."], "structure": {"cell": {"a": 7.185, "b": 4.284, "c": 7.276, "beta": 102.63}, "sites": [["Ca", "1a", 0, 0, 0], ["Y", "1f", 0, 0.5, 0.5], ["Y", "1g", 0.5, 0, 0.5], ["Te", "2n", 0.2821, 0.5, 0.2316], ["Se", "2m", 0.2153, 0, 0.7095]], "relaxed_in": "r²SCAN+rVV10", "starting_structure": "a calculated one, made by putting other elements into a structure from the Materials Project or the Crystallography Open Database and relaxing it with the learned potential PET-OMat"}, "values": {"has_imaginary_modes": false, "highest_frequency_cm-1": 258, "optical_frequencies_at_gamma_cm-1": [65, 74, 92, 94, 104, 117, 121, 122, 134, 147, 148, 148, 158, 159, 175, 203, 211, 223], "highest_longitudinal_frequency_at_gamma_cm-1": 258, "frequencies_at_zone_boundary_cm-1": {"q = (1/2, 0, 1/2)": [32, 48, 56, 59, 69, 84, 98, 105, 117, 123, 127, 144, 151, 152, 158, 159, 184, 187, 200, 204, 213], "q = (0, 0, 1/2)": [33, 40, 56, 78, 79, 82, 86, 105, 109, 122, 132, 137, 140, 149, 153, 156, 165, 184, 191, 228, 240], "q = (1/2, 0, 0)": [36, 53, 64, 67, 69, 86, 96, 98, 118, 121, 129, 134, 147, 150, 151, 156, 173, 180, 204, 218, 240], "q = (1/2, 1/2, 1/2)": [54, 62, 65, 70, 91, 96, 97, 108, 118, 122, 126, 134, 146, 147, 152, 166, 167, 176, 200, 214, 223], "q = (0, 1/2, 0)": [56, 65, 79, 84, 91, 93, 108, 108, 119, 126, 126, 143, 151, 162, 164, 165, 171, 181, 190, 198, 208], "q = (0, 1/2, 1/2)": [60, 74, 76, 90, 94, 99, 102, 106, 113, 120, 136, 142, 145, 146, 155, 165, 168, 180, 195, 195, 221], "q = (1/2, 1/2, 0)": [64, 69, 78, 86, 90, 94, 101, 107, 120, 121, 136, 139, 140, 147, 151, 162, 166, 183, 187, 214, 215]}, "dispersion_cm-1": {"(ζ, 0, 0)": {"ζ = 0": [0, 0, 0, 65, 74, 93, 94, 104, 117, 121, 122, 139, 147, 148, 154, 158, 175, 183, 208, 222, 242], "ζ = 1/8*": [15, 16, 24, 64, 74, 91, 98, 101, 115, 121, 125, 141, 147, 148, 153, 158, 171, 185, 209, 220, 242], "ζ = 1/4*": [27, 31, 46, 64, 72, 91, 94, 102, 112, 121, 129, 143, 147, 149, 149, 157, 168, 186, 210, 217, 241], "ζ = 3/8*": [34, 45, 62, 66, 68, 89, 93, 102, 113, 121, 132, 136, 147, 149, 150, 157, 170, 184, 206, 218, 240], "ζ = 1/2": [36, 53, 64, 67, 69, 86, 96, 98, 118, 121, 129, 134, 147, 150, 151, 156, 173, 180, 204, 218, 240]}, "(0, ζ, 0)": {"ζ = 0": [0, 0, 0, 65, 75, 92, 94, 104, 117, 121, 125, 134, 147, 148, 156, 159, 175, 203, 211, 218, 223], "ζ = 1/8*": [22, 27, 43, 68, 84, 89, 94, 104, 107, 120, 136, 136, 144, 150, 157, 161, 174, 203, 205, 217, 218], "ζ = 1/4*": [41, 52, 74, 79, 85, 92, 96, 101, 107, 119, 138, 140, 151, 151, 154, 171, 172, 190, 198, 210, 213], "ζ = 3/8*": [54, 68, 70, 87, 92, 93, 99, 104, 120, 120, 134, 140, 153, 156, 160, 171, 175, 182, 186, 205, 208], "ζ = 1/2": [56, 65, 79, 84, 91, 93, 108, 108, 119, 126, 126, 143, 151, 162, 164, 165, 171, 181, 190, 198, 208]}, "(0, 0, ζ)": {"ζ = 0": [0, 0, 0, 65, 74, 92, 94, 104, 117, 121, 122, 134, 147, 148, 149, 158, 175, 177, 211, 222, 243], "ζ = 1/8*": [14, 14, 21, 66, 74, 91, 97, 101, 115, 121, 125, 135, 146, 148, 150, 158, 173, 177, 210, 222, 243], "ζ = 1/4*": [25, 27, 39, 68, 75, 90, 94, 101, 111, 121, 128, 138, 143, 148, 152, 157, 169, 179, 204, 224, 242], "ζ = 3/8*": [32, 36, 52, 74, 76, 87, 89, 105, 108, 121, 131, 139, 140, 149, 153, 157, 166, 181, 197, 227, 240], "ζ = 1/2": [33, 40, 56, 78, 79, 82, 86, 105, 109, 122, 132, 137, 140, 149, 153, 156, 165, 184, 191, 228, 240]}}, "density_of_states": {"bin_width_cm-1": 20, "percent_of_modes": [0, 2, 6, 11, 14, 11, 13, 15, 13, 5, 7, 3, 0]}, "mean_frequency_cm-1": 130, "mean_frequency_by_element_cm-1": {"Ca": 167, "Y": 138, "Te": 100, "Se": 133}, "debye_temperature_of_the_mean_frequency_K": 249, "widest_gap_cm-1": 0, "zero_point_energy_meV_per_atom": 24.1, "vibrational_free_energy_meV_per_atom": {"50 K": 23, "100 K": 18, "200 K": -6, "298 K": -41, "600 K": -194, "1000 K": -456}, "vibrational_entropy_J_per_K_mol_atoms": {"50 K": 5.2, "100 K": 15.2, "200 K": 29.9, "298 K": 39.3, "600 K": 56.4, "1000 K": 69.0}, "isochoric_heat_capacity_J_per_K_mol_atoms": {"50 K": 9.9, "100 K": 18.5, "200 K": 23.0, "298 K": 24.0, "600 K": 24.7, "1000 K": 24.9}, "isochoric_specific_heat_at_298_K_J_per_g_K": 0.267, "mean_on_site_force_constant_N_per_m": {"Ca": 71, "Y": 113, "Te": 85, "Se": 92}, "rms_displacement_along_one_axis_at_298_K_Å": {"Ca": 0.104, "Y": 0.096, "Te": 0.096, "Se": 0.098}, "rms_displacement_along_one_axis_at_0_K_Å": {"Ca": 0.053, "Y": 0.041, "Te": 0.039, "Se": 0.044}, "rms_displacement_by_axis_at_298_K_Å": {"Ca": {"a": 0.113, "b": 0.104, "c": 0.095}, "Y": {"a": 0.09, "b": 0.089, "c": 0.105}, "Te": {"a": 0.101, "b": 0.09, "c": 0.101}, "Se": {"a": 0.093, "b": 0.101, "c": 0.097}}}, "ground_state": {"method": "r²SCAN+rVV10", "program": "dft", "energy_above_hull_meV_per_atom": 23, "magnetic_order": "none"}, "notes_on_the_results": {"notes": ["The zone's boundary is listed only where a wave doubles the cell. The softest mode there has 54% of its kinetic energy on Te, 26% on Y and 12% on Ca.", "The spectrum has no gap wider than 6 cm⁻¹."]}, "run_times": {"this_property": ["r²SCAN+rVV10 single point, 21 runs (7 atoms, 128 k-points): 16 to 26 s each on 4 vCPUs (AMD EPYC), summing to 8.0 min.", "r²SCAN+rVV10 single point, 51 runs (14 atoms): from 13 s to 54 s (both of those: 64 k-points) on 16 vCPUs, summing to 15 min.", "r²SCAN DFPT permittivity and Born charges with their ground state (7 atoms, 120 k-points, further k-points of its own for the field's response): 34 s on 16 vCPUs (AMD EPYC).", "phonopy, phonon spectrum and thermal properties from given force constants (7 atoms): 3 s on 4 vCPUs (AMD EPYC).", "phonopy, phonon density of states from given force constants (7 atoms): 2 s on 4 vCPUs (AMD EPYC).", "phonopy, phonon dispersion from given force constants (7 atoms): 2 s on 4 vCPUs (AMD EPYC).", "Together these used 4.8 vCPU-hours."]}}